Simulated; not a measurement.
{"formula": "Ca2Pt3GaSi4", "space_group": "P-4m2", "property": "relaxed structure and formation energy", "method": {"name": "r²SCAN", "program": "dft", "known_error": "On alloys and other crystals with few anions or none in our tests, it missed measured formation enthalpies by 0.05 eV per atom and volumes by 1.5% on average. Its competing phases and elements may have used any of our builds. Put on one zero, their energies agreed within 0.13 meV per atom in nine of ten, but about one magnetic run in fifty ended in another state."}, "notes": ["A learned potential took the relaxation's first steps, and DFT finished it. No distortion of lower symmetry was looked for, except any that an order of spins or orbitals brings, so the crystal may be unstable against one.", "The values with spin–orbit coupling rest on a further run, with no atom moved. All the others leave it out.", "The hull is built from a list of measured and predicted phases of these elements, in the same method. Most of those were relaxed by a learned potential and then loosely by DFT, which in a few left the potential's cell as it was.", "In our tests the cohesive energies of 22 transition metals missed by 0.4 eV per atom on average, and a compound carries its elements' errors in proportion.", "The states at the Fermi level are averaged over about 0.1 eV.", "A label such as Pt1 counts that element's sites, in the structure's order.", "The formation energy is relative to fcc Ca, fcc Pt, α-Ga and diamond Si.", "Our list of phases has no other structure of this formula, so none was compared."], "values": {"formation_energy_eV_per_atom": -0.873, "energy_above_hull_meV_per_atom": 6, "cohesive_energy_eV_per_atom": 5.15, "band_gap_eV": 0.0, "states_at_fermi_level_per_eV_per_atom": 0.35, "unenhanced_sommerfeld_coefficient_mJ_per_K2_per_mol_of_atoms": 0.83, "density_g_per_cm3": 8.04, "volume_Å3_per_atom": 17.51, "magnetic_order": "none", "formation_energy_with_spin_orbit_eV_per_atom": -0.864, "band_gap_with_spin_orbit_eV": 0.0, "states_at_fermi_level_with_spin_orbit_per_eV_per_atom": 0.36, "dimensions_of_bonding": 3, "is_polar": false, "nearest_neighbours_Å": {"Pt–Si": 2.39, "Ga–Si": 2.53, "Ca–Si": 3.14}, "neighbours": {"Ca": "8 Si (4 at 3.14 and 4 at 3.27 Å), 6 Pt (4 at 3.19 and 2 at 3.30 Å) and 2 Ga at 3.30 Å", "Pt1": "4 Si at 2.53 Å, 4 Ga at 2.93 Å and 4 Ca at 3.30 Å", "Pt2": "5 Si (1 at 2.39 and 4 at 2.43 Å) and 4 Ca at 3.19 Å", "Ga": "4 Si at 2.53 Å, 4 Pt at 2.93 Å and 4 Ca at 3.30 Å", "Si1 and Si2": "4 Pt at 2.43 Å, 4 Si at 2.93 Å and 4 Ca at 3.27 Å", "Si3": "3 Pt (1 at 2.39 and 2 at 2.53 Å), 2 Ga at 2.53 Å and 4 Ca at 3.14 Å"}, "shortest_distances_of_other_pairs_Å": {"Pt–Pt": 3.87}, "lowest_mixture_of_other_formulas": [{"formula": "Ca2Pt3Si5", "space_group": "Ibam", "share_of_atoms": 0.692, "formation_energy_eV_per_atom": -0.881, "structure_is_from": "the Materials Project"}, {"formula": "CaPt2GaSi", "space_group": "P4/nmm", "share_of_atoms": 0.154, "formation_energy_eV_per_atom": -1.009, "structure_is_from": "OQMD"}, {"formula": "Ca2Pt3Ga9", "space_group": "Cmcm", "share_of_atoms": 0.108, "formation_energy_eV_per_atom": -0.697, "structure_is_by_analogy": true}, {"formula": "Ca2PtSi3", "space_group": "P6/mmm", "share_of_atoms": 0.046, "formation_energy_eV_per_atom": -0.848, "structure_is_by_analogy": true}], "energy_above_that_mixture_meV_per_atom": 6}, "structure": {"cell": {"a": 4.141, "c": 10.21}, "sites": [["Ca", "2g", 0, 0.5, 0.252], ["Pt", "1a", 0, 0, 0], ["Pt", "2g", 0, 0.5, 0.6239], ["Ga", "1b", 0.5, 0.5, 0], ["Si", "1c", 0.5, 0.5, 0.5], ["Si", "1d", 0, 0, 0.5], ["Si", "2g", 0, 0.5, 0.858]], "relaxed_in": "r²SCAN", "before_relaxation": {"source": "a calculated one from the Alexandria database", "space_group": "P-4m2", "cell": {"a": 4.174, "c": 10.262}, "sites": [["Ca", "2g", 0, 0.5, 0.2511], ["Pt", "1a", 0, 0, 0], ["Pt", "2g", 0, 0.5, 0.6234], ["Ga", "1b", 0.5, 0.5, 0], ["Si", "1c", 0.5, 0.5, 0.5], ["Si", "1d", 0, 0, 0.5], ["Si", "2g", 0, 0.5, 0.8581]]}}, "notes_on_the_results": {"notes": ["No lower state came from starting with parallel spins."]}, "run_times": {"relaxation_and_ground_state": ["The learned potential PET-MAD, first guess at the structure, which DFT may not use (10 atoms): 11 s on 4 vCPUs (Intel Xeon).", "r²SCAN single point, 5 runs (10 atoms): from 12 s (64 k-points, spin-polarised) to 22 s (486 k-points) on 4 vCPUs (AMD EPYC), summing to 80 s.", "r²SCAN relaxation (10 atoms, 256 k-points, 4 steps): 10 s on 16 vCPUs (AMD EPYC).", "r²SCAN single point with band energies (10 atoms, 256 k-points, bands at 126 k-points): 11 s on 16 vCPUs (AMD EPYC).", "r²SCAN single point with density of states (10 atoms, 147 k-points, 1,176-point k-mesh for the density of states): 18 s on 4 vCPUs (AMD EPYC).", "r²SCAN+SOC single point with density of states (10 atoms, 147 k-points, 1,176-point k-mesh for the density of states): 29 s on 16 vCPUs (AMD EPYC).", "Together these used 21 vCPU-minutes."]}}